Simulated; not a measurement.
{"formula": "KCdMnCl6", "space_group": "C2/c", "property": "band gap", "method": {"name": "HSE06, without phonons or spin–orbit coupling", "program": "dft", "known_error": "In our tests on 44 magnetic insulators of 3d metals, HSE06 missed the measured gap, mostly an edge of absorption, by 0.7 eV on average, and was usually too wide."}, "notes": ["The least direct gap is taken within one spin.", "HSE06's band edges were sought on its k-mesh, at points where the ground state's bands lie at or near their edges, and where its own levels pointed to a narrower gap. So a place that symmetry doesn't fix is usually taken from those bands, and is only rough.", "Coordinates of k are in the reciprocal axes of the conventional cell.", "The remaining notes are on the crystal's structure and ground state.", "r²SCAN+U+rVV10 can choose the wrong magnetic order, or give one to a crystal that really has none."], "caution": "The crystal's structure or ground state is in some doubt; see the notes after the results.", "structure": {"cell": {"a": 6.814, "b": 10.886, "c": 13.305, "beta": 93.53}, "sites": [["K", "4a", 0, 0, 0], ["Cd", "4e", 0, 0.3178, 0.25], ["Mn", "4e", 0, 0.6673, 0.25], ["Cl", "8f", 0.1301, 0.4866, 0.8547], ["Cl", "8f", 0.1676, 0.1876, 0.8507], ["Cl", "8f", 0.2059, 0.1787, 0.3651]], "relaxed_in": "r²SCAN+U+rVV10 (U = 1.7 eV on Mn)", "starting_structure": "a calculated one from the Alexandria database"}, "values": {"band_gap_eV": 1.91, "gap_type": "indirect", "valence_top_at": "Γ", "conduction_bottom_at": "near k = (0, 0.72, 0)", "least_direct_gap_eV": 1.95, "least_direct_gap_at": "near k = (0, 0.56, 0)", "sizes_of_the_largest_moments_within_atomic_spheres_μB": {"Mn": 3.76}}, "ground_state": {"method": "r²SCAN+U+rVV10", "program": "dft", "energy_above_hull_meV_per_atom": 42, "band_gap_eV": 0.81, "magnetic_order": "ferromagnetic", "kind_of_order_is_decided_in_this_method": false}, "notes_on_the_results": {"notes": ["Both edges belong to the majority spin.", "The remaining notes are on the crystal's structure and ground state.", "The crystal's relaxation began in space group P-31c with 18 atoms in the primitive cell, and didn't keep that symmetry.", "The magnetic order is undecided, since the lowest states are too close to rank with confidence.", "The gap depends on the order: in r²SCAN+U+rVV10 and on the same k-points, another state, with opposed spins and no net moment, has a gap that is 0.06 eV wider."]}, "run_times": {"this_property": ["HSE06 single point with band energies (18 atoms, 18 k-points, bands at 7 k-points, spin-polarised): 73 s on 16 vCPUs (AMD EPYC)."]}}